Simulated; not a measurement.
{"formula": "Cs2PdSe8", "space_group": "I4_1/acd", "property": "relaxed structure and ground state", "method": {"name": "MS2", "program": "VASP 6.6.1", "in_general": "The crystal is relaxed with density functional theory in VASP, a plane-wave PAW code, using MS2, a meta-GGA functional, with spin. DFT starts from a learned potential's guess (PET-MAD or PET-OMat) where that lies near the starting structure, and from the starting structure too where the guess goes far. A few collinear magnetic orders are tried wherever a moment survives, and the relaxation keeps the starting symmetry unless such an order lowers it. All this is at 0 K, for perfectly ordered crystals, without zero-point energy, spin–orbit coupling, a Hubbard U or long-range dispersion forces. VASP gives the energies, forces and stresses, and our own optimiser moves the atoms and the cell, with the stress corrected for the finite cutoff. In our tests, runs on one structure settled in states up to 0.17 eV per atom apart, and volumes were up to 8% too small."}, "structure": {"origin_choice": 2, "cell": {"a": 15.166, "c": 13.219}, "sites": [["Cs", "16f", 0.1157, 0.3657, 0.125], ["Pd", "8a", 0, 0.25, 0.375], ["Se", "32g", 0.0309, 0.0922, 0.8825], ["Se", "32g", 0.0916, 0.0041, 0.3395]], "relaxed_in": "MS2", "starting_structure": "a calculated one from the Materials Project", "before_relaxation": {"space_group": "I4_1/acd", "origin_choice": 2, "cell": {"a": 15.221, "c": 13.165}, "sites": [["Cs", "16f", 0.1156, 0.3656, 0.125], ["Pd", "8a", 0, 0.25, 0.375], ["Se", "32g", 0.0289, 0.0917, 0.8841], ["Se", "32g", 0.0928, 0.0047, 0.3404]]}}, "values": {"volume_Å3_per_atom": 34.55, "density_g_per_cm3": 4.39, "formation_energy_eV_per_atom": -0.552, "band_gap_eV": 1.59, "least_direct_gap_eV": 1.59, "magnetic_order": "none"}, "notes_on_the_results": {"notes": ["Relaxed Cs₂PdSe₈: space group I4_1/acd, 44 atoms in the primitive cell, 34.55 Å³ per atom, 4.39 g/cm³", "Neighbours: Cs has 10 Se at 3.67 to 4.27 Å and 2 Pd at 4.13 Å [2 more Se at 4.67 Å]. Pd has 4 Se at 2.44 Å [PdSe₄ square]. Se1 has 1 Se at 2.36 Å, 1 Pd at 2.44 Å (Se–Se–Pd 113°) and 3 Cs (1 at 3.67, 1 at 3.69 and 1 at 3.95 Å). Se2 has 2 Se at 2.36 and 2.37 Å (106° apart) and 2 Cs at 3.81 and 4.27 Å.", "Formation energy: −0.552 eV per atom, from bcc Cs (space group Im-3m), fcc Pd (space group Fm-3m, ferromagnetic in MS2, unlike the real metal) and trigonal Se (space group P3_121).", "Magnetism: no moments survive from a start with parallel spins.", "Band gap (MS2): 1.59 eV, direct, at the zone-boundary point k = (1, 0, 0). Here k is in the reciprocal axes of the conventional cell."]}, "run_times": {"this_calculation": ["The learned potential PET-MAD, first guess at the structure, which DFT may not use (44 atoms): 11 s on 4 vCPUs (Intel Xeon).", "VASP, MS2 single point, 2 runs (44 atoms): 18 min (3×3×3 k-mesh) and 28 min (4 k-points, spin-polarised, light settings) on 16 vCPUs (AMD EPYC).", "The learned potential PET-OMat, finite-difference Hessian to precondition DFT's relaxation (44 atoms): 11 s on 4 vCPUs (AMD EPYC).", "VASP, MS2 relaxation (44 atoms, 4 k-points, 4 steps): 35 min on 16 vCPUs (AMD EPYC).", "VASP, MS2 single point with band energies (44 atoms, 2×2×2 k-mesh, bands at 13 k-points): 49 min on 16 vCPUs (AMD EPYC).", "Together these used 34 vCPU-hours."]}}